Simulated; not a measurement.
{"material": "MnAs on InGaAs₂(001)", "family": "semiconductors under one contact", "design": {"semiconductor": "InGaAs2", "face": "(001)", "contact": "MnAs"}, "method": "Our DFT code. The contact is strained by up to 7% to fit the semiconductor's face, in up to eight orientations. For each, the learned potential PET-MAD searches where the two crystals end and how their outer atoms lie. Cells are ranked by its interface energy plus its energy for straining 1 nm of the contact. The lowest four, of those within 0.4 J/m² of the lowest, are relaxed in r²SCAN with PAW at 480 eV. Each alternates semiconductor and contact, with no vacuum and two interfaces, which are searched separately. Unless the face is polar, its barrier is the mean of the two. The electrostatic potential in the semiconductor's middle places the bulk's HSE06 band edges against r²SCAN's Fermi level, and the result is the mean over the cells. A cell's k-mesh is shifted to leave out the zone's centre and its other high-symmetry points, so that r²SCAN's narrow gap holds the Fermi level back less. VASP supplied the edges' small steps from the k-mesh to the true extrema, and the valence edge's rise by spin–orbit coupling.", "check_against_measurements": {"summary": "The calculated electron barriers were compared with 84 published values, for cleanly laid metals and a few silicides on 16 semiconductors, and their difference between two semiconductors under one contact was 0.42 eV off (root mean square), or 0.38 eV without two partly finished cases. Diamond, SiC, GaN and ZnO were then set aside, as their barriers had been 0.6 to 1.2 eV off in separate checks of changing the contact, and on the other eleven it was 0.30 eV off, against 0.58 eV for predicting none, with barriers that were 0.16 eV too low on average, and nearly 0.4 eV on ZnS, ZnTe and CdTe. The difference between two contacts on one III–V crystal was worse than predicting none, and so was that between two nitrides or other such compounds on Si or Ge. On Ge, counting a later comparison, six of the seven contacts that were calculated under 0.35 eV measure 0.49 to 0.60. The ordered alloys, InAs, GaSb, AlSb, AlP, BP, BAs, BeTe, CdSe, the polar faces of CdS, compound contacts on any of these but Si and Ge, hole barriers, interface energies and the effect of changing the face are unchecked.", "properties": {"electron barrier": {"bar": "missed, with an error in a change of 0.42 eV, against a bar of 0.40 and 1.50 for predicting no change, once two partly finished cases are counted", "least_change_taken_as_resolved": "0.45 eV"}}, "failed": {"a barrier's change between two contacts on one III–V crystal": "an error in a change of 0.22 eV, against a bar of 0.40 and 0.17 for predicting no change", "a barrier's change between two nitrides or other such compounds on Si or Ge": "an error in a change of 0.36 eV, against a bar of 0.40 and 0.26 for predicting no change"}}, "no_result": "2 of its 2 cells gave no result, as their electrons didn't reach self-consistency, their distances or energies were impossible, or their runs were lost.", "run_times": ["structure search with the learned potential PET-MAD, 2 runs (122 to 190 atoms): 890 to 1,165 s each on 16 vCPUs (AMD EPYC)."]}